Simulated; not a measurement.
{"formula": "KPr(CO3)2", "space_group": "C2/c", "property": "relaxed structure and formation energy", "method": {"name": "r²SCAN", "program": "our DFT code", "known_error": "On compounds of trivalent lanthanides with 4f in the core in our tests, it missed measured volumes by 1.5% and five formation enthalpies by 0.1 eV per atom on average. Its competing phases and elements may have used any of our builds. Put on one zero, their energies agreed within 0.13 meV per atom in nine of ten, but about one magnetic run in fifty ended in another state."}, "notes": ["A learned potential took the relaxation's first steps, and DFT finished it. No distortion of lower symmetry was looked for, except any that an order of spins or orbitals brings, so the crystal may be unstable against one.", "The hull is built from a list of measured and predicted phases of these elements, in the same method. Most of those were relaxed by a learned potential and then loosely by DFT, which in a few left the potential's cell as it was.", "A label such as O1 counts that element's sites, in the structure's order.", "Our list of phases has no other structure of this formula, so none was compared.", "Pr is calculated as trivalent, with its 4f electrons held in the core, so their moment and levels are left out. Its PAW file is pslibrary's, regenerated with an added f projector that was set by agreement with VASP.", "Holding 4f in the core leaves false steps in formation energy from one lanthanide to the next. In our tests against measurement, and relative to La₂O₃, the sesquioxides in plain r²SCAN are bound too weakly by 0.4 eV for each Pr, 0.25 for Nd and 0.1 for Sm, and too strongly by up to 0.1 for Tb to Er and 0.2 for Tm. Gd's and Lu's, with 4f in the valence, are 0.15 and 0.2 too weak on that scale. The steps are smaller in alloys. The energy above the hull mostly cancels these steps. A frozen 4f shell overstates the lanthanides' contraction. In our r²SCAN tests against measured cells, insulators' volumes were typically 2% too large with Pr or Nd and 1 to 2% too small with Dy to Tm, against 0.5% too large with Y, La or Lu. Pr's filled 4f level can really lie above the anions' bands, and narrow the gap greatly. Pr₂O₃'s measured optical gap is 3.9 eV (quoted by Boust et al., arXiv:2110.00400), while in our test HSE06 gave 5.3 with Pr's 4f shell frozen.", "The gap in r²SCAN is usually too narrow, unless a real 4f level lies inside it."], "structure": {"cell": {"a": 8.665, "b": 9.88, "c": 7.1, "beta": 111.64}, "sites": [["K", "4e", 0, 0.1299, 0.25], ["Pr", "4e", 0, 0.602, 0.25], ["C", "8f", 0.2366, 0.3822, 0.2705], ["O", "8f", 0.0939, 0.3853, 0.1192], ["O", "8f", 0.1706, 0.2213, 0.699], ["O", "8f", 0.2248, 0.0148, 0.6114]], "relaxed_in": "r²SCAN", "before_relaxation": {"source": "a calculated one from the Alexandria database", "space_group": "C2/c", "cell": {"a": 8.71, "b": 9.998, "c": 7.247, "beta": 111.26}, "sites": [["K", "4e", 0, 0.125, 0.25], ["Pr", "4e", 0, 0.5979, 0.25], ["C", "8f", 0.234, 0.3781, 0.2606], ["O", "8f", 0.0909, 0.3853, 0.1122], ["O", "8f", 0.1757, 0.2263, 0.7153], ["O", "8f", 0.2256, 0.0215, 0.6184]]}}, "values": {"formation_energy_eV_per_atom": -2.282, "energy_above_hull_meV_per_atom": 0, "band_gap_eV": 4.77, "gap_is_direct": true, "least_direct_gap_eV": 4.77, "density_g_per_cm3": 3.53, "volume_Å3_per_atom": 14.13, "magnetic_order_without_4f_moments": "none", "dimensions_of_bonding": 3, "is_polar": false, "nearest_neighbours_Å": {"C–O": 1.27, "Pr–O": 2.4, "K–O": 2.83}, "neighbours": {"K": "10 O at 2.83 to 3.11 Å", "Pr": "8 O at 2.40 to 2.58 Å", "C": "3 O (1 at 1.27, 1 at 1.28 and 1 at 1.31 Å)", "O1": "1 C at 1.31 Å, 2 Pr at 2.44 and 2.58 Å and 1 K at 2.91 Å", "O2": "1 C at 1.27 Å, 1 Pr at 2.40 Å and 2 K at 3.11 Å", "O3": "1 C at 1.28 Å, 1 Pr at 2.50 Å and 2 K at 2.83 and 2.87 Å"}, "shortest_distances_of_other_pairs_Å": {"K–C": 3.2}, "lowest_mixture_of_other_formulas": [{"formula": "Pr2(CO3)3", "space_group": "I2_13", "share_of_atoms": 0.7, "formation_energy_eV_per_atom": -2.413, "structure_is_by_analogy": true}, {"formula": "K2CO3", "space_group": "P2_1/c", "share_of_atoms": 0.3, "formation_energy_eV_per_atom": -1.914, "structure_is_from": "the Materials Project"}], "energy_above_that_mixture_meV_per_atom": -19}, "notes_on_the_results": {"notes": ["Through its 8 O, Pr shares edges with 2 Pr and 2 C, and corners with 4 C. Through its 3 O, C shares an edge with 1 Pr, and corners with 2 Pr. That count leaves out K.", "The formation energy is relative to bcc K, double hcp Pr, graphite and O₂ molecules.", "No moments survive from a start with parallel spins.", "The band gap is direct, at the zone-boundary point k = (0, 1, 0). Here k is in the reciprocal axes of the conventional cell."]}, "run_times": {"relaxation_and_ground_state": ["The learned potential PET-OMat, first guess at the structure, which DFT may not use (20 atoms): 11 s on 4 vCPUs (Intel Xeon).", "Our DFT code, r²SCAN single point (20 atoms, 36 k-points, spin-polarised): 19 s on 4 vCPUs (Intel Xeon).", "Our DFT code, r²SCAN single point (20 atoms, 160 k-points): 14 s on 16 vCPUs (Intel Xeon).", "Our DFT code, r²SCAN relaxation (20 atoms, 36 k-points, 8 steps): 9 s on 16 vCPUs (Intel Xeon).", "Our DFT code, r²SCAN single point with band energies, 2 runs (20 atoms, 36 k-points): 9 s (bands at 35 k-points) and 16 s (bands at 106 k-points) on 16 vCPUs (Intel Xeon).", "Our DFT code, r²SCAN single point with band energies (20 atoms, 36 k-points, bands at 25 k-points): 18 s on 4 vCPUs (Intel Xeon).", "Together these used 16 vCPU-minutes."]}}